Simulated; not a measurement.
{"formula": "ScBi", "space_group": "Fm-3m", "property": "electron–phonon coupling and superconductivity", "method": {"name": "Harmonic phonons and their coupling to the electrons by linear response in PBEsol, with spin–orbit coupling, and then the isotropic Eliashberg equations, with an assumed μ* of 0.13, the conventional value (arXiv:cond-mat/9604124), which we take at the phonons' root mean square energy", "program": "dft", "known_error": "In our tests on 11 heavy superconductors it gave 0.4 to 3.4 times the measured transition temperatures, and typically 0.8 times."}, "notes": ["The mesh of phonons stands for a supercell 13 Å wide. The electrons' smearing of 0.4 eV, with which the phonons were calculated, can hide a weak charge-density wave. For the sums over the Fermi surface, the phonons and their coupling were interpolated onto a much denser mesh.", "A transition temperature of zero means that none was found down to 0.1 K.", "It's in PBEsol since the DFT code's linear response in r²SCAN doesn't take spin–orbit coupling.", "The remaining notes are on the crystal's structure and ground state.", "A real form can lie above another if it is made at high pressure or temperature. DFT can also misrank two forms, as r²SCAN puts rutile above anatase, and hcp Co above bcc."], "caution": "Some of these results are doubtful; see the notes after them.", "structure": {"cell": {"a": 5.983}, "sites": [["Sc", "4a", 0, 0, 0], ["Bi", "4b", 0.5, 0.5, 0.5]], "relaxed_in": "r²SCAN+rVV10", "starting_structure": "a calculated one from the Materials Project"}, "values": {"electron_phonon_coupling_lambda": 0.14, "lambda_by_the_element_that_moves": {"Sc": 0.08, "Bi": 0.06}, "three_lowest_branches_share_of_lambda_percent": 42, "most_strongly_coupled_share_of_the_zone_that_gives_half_of_lambda_percent": 15, "superconducting_temperature_K": 0.0, "superconducting_temperature_at_other_mu_star_K": {"0.10": 0, "0.16": 0}, "superconducting_temperature_anisotropic_K": 0.0, "sommerfeld_coefficient_with_phonon_enhancement_mJ_per_K2_per_mol_of_formula_units": 1.2, "states_of_both_spins_at_fermi_level_per_eV_per_atom": 0.23, "plasma_energy_eV": 2.8, "root_mean_square_fermi_speed_1e6_m_per_s": 0.59, "coupling_weighted_logarithmic_mean_phonon_energy_meV": 14, "coupling_weighted_root_mean_square_phonon_energy_meV": 18, "lambda_times_mean_square_phonon_energy_meV2": 47, "phonon_energy_below_which_half_of_lambda_lies_meV": 22, "highest_phonon_energy_meV": 27}, "ground_state": {"method": "r²SCAN+rVV10", "program": "dft", "energy_above_hull_meV_per_atom": 6, "magnetic_order": "none"}, "notes_on_the_results": {"notes": ["The values aren't for the structure given, but for the one to which it relaxes again in PBEsol without dispersion forces or spin–orbit coupling, where its volume is 2.2% smaller.", "With an eighth of the points on the mesh for the Fermi surface, λ comes out within 1%. The full mesh's density of states is within 3% of the converged one. The phonons' own mesh wasn't refined. The phonons were calculated directly at none of the wavevectors that would double the primitive cell, so an instability there could be missed.", "The remaining notes are on the crystal's structure and ground state.", "The crystal lies 6 meV per atom above another structure of this formula, one from our own calculations in space group P6_3/mmc.", "Spin–orbit coupling takes the ground state's density of states at the Fermi level from 0.16 to 0.19 per eV per atom."]}, "run_times": {"this_property": ["PBEsol single point (2 atoms, 6×6×6 k-mesh): 5 s on 4 vCPUs (AMD EPYC).", "PBEsol relaxation, 2 runs (2 atoms, 4 steps): 7 s (12×12×12 k-mesh) and 10 s (16×16×16 k-mesh) on 4 vCPUs (AMD EPYC).", "PBEsol+SOC DFPT electron–phonon coupling with its ground state, Boltzmann resistivity and Eliashberg equations (2 atoms, 9×9×9 k-mesh, 3×3×3 q-mesh, 24×24×24 fine k- and q-mesh): 6.5 min on 16 vCPUs (AMD EPYC).", "Together these used 1.8 vCPU-hours."]}}